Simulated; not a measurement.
{"formula": "CaPd9Sb2", "space_group": "P4/mmm", "property": "Bader charges", "method": {"name": "r²SCAN, with Bader's analysis of the density", "program": "our DFT code", "known_error": "In our tests on over 100 crystals, our DFT code's and VASP's mean charges of an element differed by 0.01 e in the median, and by about 0.3 e at most, in perchlorates, where our DFT code's match a calculation with all the electrons."}, "notes": ["Sites are numbered by element in the order of the structure's list, and are given only where an element's atoms differ by 0.05 e or more.", "A Bader charge is not an oxidation state: in a salt it's usually smaller, and in an alloy it also counts how the atoms share the space.", "Our own script averages the atoms' charges, and gives any maximum of the density on a bond between two like atoms of a non-metal or metalloid to those atoms.", "Electrons between the atoms, as in an electride, count as an atom's unless the density has a maximum there.", "The values leave out spin–orbit coupling."], "values": {"mean_charges_e": {"Ca": 1.33, "Pd": -0.3, "Sb": 0.68}, "charges_of_unlike_sites_e": {"Pd1": -0.51, "Pd2": -0.19, "Pd3": -0.2, "Pd4": -0.35}, "mean_basin_volumes_Å3": {"Ca": 11.4, "Pd": 16.9, "Sb": 17.0}}, "structure": {"cell": {"a": 4.046, "c": 12.092}, "sites": [["Ca", "1a", 0, 0, 0], ["Pd", "1c", 0.5, 0.5, 0], ["Pd", "2e", 0, 0.5, 0.5], ["Pd", "2h", 0.5, 0.5, 0.3399], ["Pd", "4i", 0, 0.5, 0.1755], ["Sb", "2g", 0, 0, 0.3298]], "relaxed_in": "r²SCAN", "starting_structure": "a calculated one from the Alexandria database"}, "ground_state": {"method": "r²SCAN", "program": "our DFT code", "energy_above_hull_meV_per_atom": 39, "magnetic_order": "none"}, "run_times": {"this_property": ["Our DFT code, r²SCAN single point with Bader charges (12 atoms, 432 k-points): 31 s on 4 vCPUs (AMD EPYC)."]}}